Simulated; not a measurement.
{"formula": "Sn3(PO4)F3", "space_group": "R3", "property": "vacancy", "of": {"defect": "Sn vacancy", "charge": 0}, "method": {"name": "r²SCAN supercell, relaxed in a fixed cell", "program": "dft", "known_error": "In 25 pure metals the vacancy's energy was 0.3 eV from the measured one on average and up to 1.1 eV off, and five vacancies other than O's in compounds with a gap were 0.2 to 1.1 eV too low; no alloy or metallic compound was checked, and of magnetic compounds only two oxides, whose O vacancies were 0.3 and 0.9 eV too high."}, "notes": ["Only the neutral defect was calculated, though in a crystal with a gap a charged one may cost less.", "The values leave out spin–orbit coupling.", "The remaining notes are on the crystal's structure and ground state.", "The gap in r²SCAN is typically 20 to 30% too narrow, by our tests."], "values": {"formation_energy_with_its_atom_put_in_its_element_eV": null, "element_as": null, "change_of_net_moment_muB": null}, "structure": {"cell": {"a": 11.953, "c": 4.64}, "sites": [["Sn", "9b", 0.0962, 0.5488, 0], ["P", "3a", 0, 0, 0.8362], ["O", "3a", 0, 0, 0.5008], ["O", "9b", 0.0853, 0.9447, 0.9357], ["F", "9b", 0.1315, 0.3966, 0.055]], "relaxed_in": "r²SCAN", "starting_structure": "a measured one from the Crystallography Open Database"}, "ground_state": {"method": "r²SCAN", "program": "dft", "energy_above_hull_meV_per_atom": 0, "magnetic_order": "none"}, "notes_on_the_results": {"notes": ["Its energy isn't settled. Of the 41 atoms over 5.1 Å away, it moves 2 by more than the 0.5 Å that is allowed. The largest such move is F's 2.02 Å, so the supercell may be too small for it, or the crystal unstable. In a supercell of 77 atoms that repeats every 12.0 Å, the calculation gave 2.39 eV for the vacancy, against grey Sn (space group Fd-3m). A lone vacancy's energy in this crystal may be very different, so nothing here counts as a value. A learned potential (PET-OMat) gave DFT its first guess. Four further starting structures for DFT had a new bond between two of the vacancy's anions. Those gave no clearly lower form."]}, "run_times": {"this_property": ["The learned potential PET-OMat, relaxations of a supercell with a vacancy (76 atoms, 1 defect position): 3.0 min on 16 vCPUs (AMD EPYC).", "r²SCAN relaxation in a fixed cell, 7 runs (9 k-points): from 1.9 min (77 atoms, 16 steps) to 3.2 min (76 atoms, 18 steps) on 16 vCPUs (AMD EPYC), summing to 18 min.", "r²SCAN single point, 14 runs (76 atoms): from 26 s (9 k-points) to 53 s (9 k-points, spin-polarised) on 16 vCPUs (AMD EPYC), summing to 10 min.", "r²SCAN single point, 2 runs (11 atoms): 12 s (63 k-points) and 13 s (112 k-points) on 4 vCPUs (AMD EPYC).", "Together these used 8.3 vCPU-hours.", "Its runs, timed or not, include those on the perfect crystal, but not any shared ones behind its element's energy."]}}